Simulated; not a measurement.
{"formula": "WSe2", "space_group": "R3m", "property": "point defect", "of": {"defect": "Br on Se's site", "site": ["Se", "3a", 0, 0, 0.4177]}, "method": {"name": "r²SCAN+rVV10 supercell at one k-point, searched from several starting structures in PBEsol, corrected for its size, and set against HSE06's band edges", "program": "VASP 6.6.1, with our DFT code for the band edges and the permittivity, and pydefect 0.10.1 for the correction"}, "notes": ["Charges from +1 to −3 were calculated, in a supercell of 48 atoms whose images lie 10.1 Å apart. There, at one mean-value k-point, away from Γ, VASP relaxed 16 defect structures with PBEsol, and then, with r²SCAN+rVV10, the best at each charge that the defect held. A relaxation stops, often at its first step in the second functional, once it is predicted to gain under 4 meV more in the first or 8 meV in the second, and that gain is counted. One that runs out of steps may have up to 50 meV left. The size correction (after Kumagai and Oba) uses a static permittivity of 6.3 to 14.6 by axis. Of two sites it is on the one that is lowest at a charge of +1, by 0.00 eV in PBEsol. Its other charges were started only there, and on another site its levels may differ.", "Br₂ is taken as no richer than at 1000 K and 1 bar, and all else is at 0 K.", "The remaining notes are on the crystal's structure and ground state.", "The gap in r²SCAN+rVV10 is typically 20 to 30% too narrow, by our tests.", "With spin–orbit coupling a gap in r²SCAN+rVV10 is usually too narrow, so it needn't be nearer the real one than the gap without."], "caution": "Some of these results are doubtful; see the notes after them.", "structure": {"cell": {"a": 3.302, "c": 19.741}, "sites": [["W", "3a", 0, 0, 0], ["Se", "3a", 0, 0, 0.2491], ["Se", "3a", 0, 0, 0.4177]], "relaxed_in": "r²SCAN+rVV10", "starting_structure": "a calculated one from the Alexandria database"}, "values": {"host_band_gap_eV": 1.54, "stable_charges": [1, 0], "transition_levels": [{"charges": "+1/0", "above_valence_band_eV": 1.36, "below_conduction_band_eV": 0.18, "kind": "probably a shallow donor"}], "formation_energy_with_fermi_level_at_valence_band_top_eV": {"+1": 0.78, "0": 2.14}, "formation_energy_with_fermi_level_in_mid_gap_eV": 1.55, "growth_for_these_energies": {"favours_the_defect": "most", "chemical_potentials_from_elements_at_0_K_eV": {"Br": -1.08, "Se": -0.92}, "in_equilibrium_with": ["Br₂ gas at 1000 K and 1 bar", "elemental W"]}, "unpaired_electrons": {"+1": 0, "0": 1}}, "ground_state": {"method": "r²SCAN+rVV10", "program": "our DFT code", "energy_above_hull_meV_per_atom": 0, "magnetic_order": "none"}, "notes_on_the_results": {"notes": ["Aligned by the mean electrostatic potential, HSE06's valence-band top lies 0.18 eV below r²SCAN+rVV10's, and its conduction-band bottom 0.20 eV above r²SCAN+rVV10's, whose gap is 1.16 eV with the supercell's settings. These values leave out spin–orbit coupling, which narrows the ground state's gap by 0.15 eV. Unless it is said below, a deep level stays put while those edges move, so its depth changes by that edge's shift.", "At a charge of 0 the electron has a wide orbital made of the band's own states, so that electron's energy is counted from the conduction-band bottom, and moves with it from r²SCAN to HSE06.", "At a charge of +1, it has 3 W at 2.57 Å, where Se had 3 W at 2.53 Å. At a charge of 0, with one unpaired electron and 51% of the atoms' spin on four W, it has 3 W at 2.60 Å, where Se had 3 W at 2.53 Å.", "The following capture's numbers are only for information, and aren't settled, since a carrier has a wide orbital, which so small a cell confines. At a charge of 0 the defect can capture a hole from the valence-band top, which frees 1.36 eV. The atoms then move, by 1.2 amu^½ Å in mass-weighted distance, and give 0.04 eV to phonons, so the emission peaks at 1.32 eV. They relax too little within the cell for the phonons' energy to be told from noise, but by a classical estimate the band is 0.11 eV wide at half its height at 300 K. As it came, that energy is 19 meV, for a Huang–Rhys factor of 2.1, which is only for information. The two states' parabolas cross 10.9 eV up, which is the classical barrier to capture without light. Any error in HSE06's gap passes into these energies.", "At a charge of −1 the extra electrons spread widely from each of the search's usual starting structures that settled in PBEsol, whose conduction band lies too low. So three distorted starting structures were relaxed again at a k-point where that band lies 0.34 eV higher. None gave a settled structure with those electrons localised in the gap. A DX centre isn't ruled out.", "These further numbers aren't settled. A state at a charge of −1 isn't counted, since a carrier is too loosely held for this method to be trusted on its energy. If it is counted, then by r²SCAN+rVV10's own states, at +1, 0 and −1, (0/−1) lies 0.01 eV below the conduction-band bottom. A carrier in a wide orbital is counted from its band edge there, and moves with it from r²SCAN to HSE06. The energy of so spread an electron depends on the cell. At its one k-point, the perfect crystal's lowest empty level lies 0.14 eV above the conduction-band bottom.", "The level (+1/0) is probably shallow, since nearly all of its depth is the correction for the cell's size. Only the nearest neighbours are listed, so longer bonds may be left out."], "on_the_method": {"known_error": "Twenty donors' levels were 0.15 eV from measured ones on average, but the seven deeper than 0.1 eV were 0.4 off and the worst 1.4; formation energies were 0.5 eV off for Schottky and Frenkel pairs, nearly all in halides, and a like calculation of neutral oxygen vacancies was 0.8 eV off."}}, "run_times": {"this_property": ["Our DFT code, r²SCAN single point, 2 runs (3 atoms): 5 s (196 k-points) and 8 s (722 k-points) on 4 vCPUs (AMD EPYC).", "Our DFT code, r²SCAN single point with band energies, 4 runs (3 atoms): from 5 s (196 k-points, bands at 26 k-points) to 8 s (196 k-points, bands at 112 k-points) on 4 vCPUs (AMD EPYC), summing to 24 s.", "Our DFT code, HSE06 single point with band energies (3 atoms, 256 k-points, bands at 4 k-points): 21 s on 16 vCPUs (AMD EPYC).", "Our DFT code, r²SCAN DFPT Γ-point phonons, permittivity and Born charges with their ground state (3 atoms, 256 k-points, further k-points of its own for the field's response): 15 s on 4 vCPUs (AMD EPYC).", "pydefect, finite-size charge corrections, 18 runs: 2 to 3 s each on 4 vCPUs, summing to 40 s.", "Its runs, timed or not, include those on the perfect crystal, and any on an element, but not those behind its hull of competing phases."]}}